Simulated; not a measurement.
{"material": "amorphous Dy₂Hf₂O₇ on GaN", "family": "amorphous insulators on GaN and silicon carbide", "design": {"channel": "GaN", "host": "Hf", "guest": "Dy", "share": 0.5, "nitrogen": 0}, "what": "band alignment of amorphous Dy₂Hf₂O₇ on GaN(0001)", "method": "The line-up is the mean of 10 stacks in r²SCAN, and the insulator's edges are the median of 6 vibrating cells in dielectric-dependent PBE0. All were quenched with the learned potential PET-MAD. The channel's edges are HSE06's, with spin–orbit coupling. The code is our DFT code, but for the channel's lattice and spin–orbit shift and the permittivity, which are VASP's. The interfaces are abrupt, with no interlayer. A stack has a gap if r²SCAN gives it over 0.3 eV at its one k-point. The others are averaged in, and the barriers are unsound if they are the majority. The optical permittivity is from r²SCAN in VASP.", "check_against_measurements": {"summary": "Barriers for holes were compared with 18 photoemission values from three groups, mostly of simple oxides on GaN. A change of insulator within one group's values was 0.63 eV off, against 1.03 eV for predicting no change, but among the metal oxides alone it was hardly better than predicting no change. Barriers for electrons failed the same check (1.6 eV off, no better than no change), and oxynitrides, the interface's own dipole and the other properties are unchecked.", "properties": {"barrier for holes": {"bar": "missed, with an error in a change of 0.63 eV, where 0.5 was allowed and predicting no change gives 1.03", "least_change_taken_as_resolved": "0.65 eV"}}, "failed": {"barrier for electrons": "an error in a change of 1.63 eV, against a bar of 0.50 and 1.60 for predicting no change"}}, "known_limit": "Against 12 measured cases on GaN and SiC, ten of this method's conduction edges were within about 0.8 eV, as often high as low. MgO's was about 3 eV too low, and that of an oxide of Al and Ti 1.5 eV too high. So a change in the barrier for electrons between insulators was no better than predicting none. Where our DFT code holds a lanthanide's 4f shell in the core, it uses pslibrary's PAW files with an added f projector. That projector was set by agreement with VASP, so a repeat in VASP isn't wholly independent.", "caveats": ["The learned potential treated Dy as Y. DFT has Dy with its 4f shell in the core, so the edges leave out any 4f levels.", "By our own rule, a cell is partly crystallised if its cations' strongest Bragg peak is over half a perfect crystal's. Glassy ones have 0.15 to 0.4 of it, and some lie between.", "The hybrid's gaps of these glasses can miss those of real films by about 2 eV either way. Silica's is 9.9 eV against a measured 8.9 (Afanas'ev and Stesmans, 2000), and MgO's barriers on GaN are 2.3 eV for holes and 0.1 for electrons, against a measured 1.2 and 2.8 (Supardan and colleagues, 2019)."], "against_photoemission": "This very pair wasn't compared. In the check's HfO₂ on GaN, the barrier for holes is 0.31 eV above the median of 2 series of measurements (whose values span 1.3 eV). This design may miss by another amount.", "percent_of_stacks_with_a_gap": 100.0, "channel_gap_ev": 3.154, "values": {"electron_barrier_ev": 1.785, "hole_barrier_ev": 1.132, "insulator_gap_ev": 6.071, "density_g_cm3": 8.79, "optical_permittivity": 3.996}, "standard_errors_of_sampling": {"electron_barrier_ev": 0.104, "hole_barrier_ev": 0.098, "insulator_gap_ev": 0.079, "density_g_cm3": 0.055, "optical_permittivity": 0.025}, "partly_crystallised_but_counted_with_the_rest": {"stacks": "3 of 10", "cells_of_the_glass": "0 of 6"}, "definitions": "The barrier for holes is the channel's valence edge less the insulator's, and that for electrons is the insulator's conduction edge less the channel's. By our own rule, the glass's valence edge passes over one filled level for every 20 anions, which in oxides usually puts it 0.2 to 0.7 eV under the highest, and with nitrogen can put it further. Its conduction edge passes over up to as many empty levels that are spread over fewer than ten atoms.", "run_times": ["r²SCAN and HSE06 on the channel's crystal in our DFT code (4 atoms): 11 s on 16 vCPUs (Intel Xeon).", "melt, quench and vibrations of the glass with PET-MAD, 6 runs (99 atoms): 1,688 to 2,262 s each on 4 vCPUs (AMD EPYC).", "r²SCAN relaxation of the glass in our DFT code, 6 runs (99 atoms): 169 to 679 s each on 16 vCPUs (Intel Xeon).", "levels of the glass in our DFT code, once with HSE06 and twice with dielectric-dependent PBE0, 6 runs (99 atoms): 521 to 1,152 s each on 16 vCPUs (Intel Xeon).", "melt and quench of the insulator on the channel with PET-MAD, 10 runs (276 atoms): 483 to 1,301 s each on 16 vCPUs (AMD EPYC, Intel Xeon).", "r²SCAN relaxation of the stack in our DFT code, 10 runs (366 atoms): 375 to 997 s each on 16 vCPUs (Intel Xeon)."]}